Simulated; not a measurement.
{"formula": "Li2CdZnP2", "space_group": "R3m", "property": "effective masses", "method": {"name": "r²SCAN without spin–orbit coupling or phonons, as the bare bands' conductivity masses, averaged over each edge's carriers at 300 K", "program": "The DFT code and BoltzTraP2 26.3.1", "known_error": "In our tests against HSE06 with spin–orbit coupling, r²SCAN's mean masses were 8% off for the electrons of 12 semiconductors and 13% off for the holes of nine, which were mostly too light."}, "notes": ["A carrier's mass is the harmonic mean over directions.", "The distance to the next band is the least at one k-point, among the states within 0.1 eV of the edge.", "Spin–orbit coupling splits a degenerate valence top, and can make the holes' density-of-states mass lighter.", "The remaining notes are on the crystal's structure and ground state.", "The gap in r²SCAN is typically 20 to 30% too narrow, by our tests."], "values": {"electron_mass_mₑ": 0.16, "electron_masses_by_direction_mₑ": {"in the ab plane": 0.16, "along c": 0.17}, "electron_density_of_states_mass_mₑ": 0.15, "effective_density_of_conduction_states_at_300_K_per_cm3": 1.5e+18, "conduction_bottom_at": "Γ", "distance_to_the_next_conduction_band_eV": 0.86, "hole_mass_mₑ": 0.42, "hole_masses_by_direction_mₑ": {"in the ab plane": 0.34, "along c": 0.76}, "hole_density_of_states_mass_mₑ": 1.1, "effective_density_of_valence_states_at_300_K_per_cm3": 2.9e+19, "valence_top_at": "Γ", "distance_to_the_next_valence_band_eV": 0.0}, "structure": {"cell": {"a": 4.172, "c": 20.504}, "sites": [["Li", "3a", 0, 0, 0], ["Li", "3a", 0, 0, 0.4971], ["Cd", "3a", 0, 0, 0.2483], ["Zn", "3a", 0, 0, 0.7484], ["P", "3a", 0, 0, 0.3766], ["P", "3a", 0, 0, 0.8677]], "relaxed_in": "r²SCAN", "starting_structure": "a calculated one from the Materials Project"}, "ground_state": {"method": "r²SCAN", "program": "dft", "energy_above_hull_meV_per_atom": 17, "magnetic_order": "none"}, "notes_on_the_results": {"notes": ["Two bands meet at the valence top, to within 5 meV."]}, "run_times": {"this_property": ["r²SCAN single point with band energies, 7 runs (6 atoms, 108 k-points): from 6 s (bands at 1 k-point) to 28 s (bands at 320 k-points) on 4 vCPUs (Intel Xeon), summing to 1.9 min.", "BoltzTraP2, band interpolation and Boltzmann transport (6 atoms, 4 bands, 739 irreducible k-points): 29 s on 4 vCPUs (AMD EPYC).", "Together these used 9.7 vCPU-minutes."]}}